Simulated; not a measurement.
{"formula": "Ca3Mg2Cu2As4", "space_group": "P-3m1", "property": "band gap", "method": {"name": "HSE06, without phonons or spin–orbit coupling, but for the values that name the coupling", "program": "dft", "known_error": "In our tests on 80 compounds of Cu or Ag, HSE06 missed the measured gap by 0.35 eV on average, and was usually too narrow."}, "values": {"band_gap_eV": 0.92, "gap_type": "indirect", "valence_top_at": "Γ", "conduction_bottom_at": "M", "least_direct_gap_eV": 1.46, "least_direct_gap_at": "Γ", "band_gap_with_spin_orbit_eV": 0.88}, "structure": {"cell": {"a": 4.235, "c": 15.069}, "sites": [["Ca", "1a", 0, 0, 0], ["Ca", "2c", 0, 0, 0.2604], ["Mg", "2d", "1/3", "2/3", 0.4369], ["Cu", "2d", "1/3", "2/3", 0.8689], ["As", "2d", "1/3", "2/3", 0.1302], ["As", "2d", "1/3", "2/3", 0.6195]], "relaxed_in": "r²SCAN", "starting_structure": "a calculated one, made by putting other elements into a structure from the Materials Project or the Crystallography Open Database and relaxing it with the learned potential PET-OMat"}, "ground_state": {"method": "r²SCAN", "program": "dft", "energy_above_hull_meV_per_atom": 10, "band_gap_eV": 0.57, "magnetic_order": "none"}, "notes_on_the_results": {"notes": ["The gap with spin–orbit coupling is HSE06's, less the 0.04 eV that the coupling takes from the gap in r²SCAN on this structure."]}, "run_times": {"this_property": ["HSE06 single point with band energies (11 atoms, 98 k-points, bands at 2 k-points): 40 s on 16 vCPUs (AMD EPYC).", "r²SCAN+SOC single point with band energies (11 atoms, 98 k-points, with a search for the band edges over many further k-points): 18 s on 16 vCPUs (AMD EPYC).", "Together these used 15 vCPU-minutes.", "Of these, the runs added for a study of the band edges with spin–orbit coupling (methods run: r²SCAN+SOC) used 4.8 vCPU-minutes.", "A calculation may also rest on runs that weren't added for it."]}}